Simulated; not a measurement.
{"formula": "La2Pd3Si", "space_group": "Fmmm", "property": "relaxed structure and formation energy", "method": {"name": "r²SCAN", "program": "dft", "known_error": "On alloys and other crystals with few anions or none in our tests, it missed measured formation enthalpies by 0.05 eV per atom and volumes by 1.5% on average. Its competing phases and elements may have used any of our builds. Put on one zero, their energies agreed within 0.13 meV per atom in nine of ten, but about one magnetic run in fifty ended in another state."}, "notes": ["A learned potential took the relaxation's first steps, and DFT finished it. No distortion of lower symmetry was looked for, except any that an order of spins or orbitals brings, so the crystal may be unstable against one.", "The hull is built from a list of measured and predicted phases of these elements, in the same method. Most of those were relaxed by a learned potential and then loosely by DFT, which in a few left the potential's cell as it was.", "In our tests the cohesive energies of 22 transition metals missed by 0.4 eV per atom on average, and a compound carries its elements' errors in proportion.", "The states at the Fermi level are averaged over about 0.1 eV.", "A label such as La1 counts that element's sites, in the structure's order.", "The formation energy is relative to double hcp La, fcc Pd (ferromagnetic in r²SCAN, unlike the real metal; the moments lower that metal by about 10 meV per Pd atom) and diamond Si."], "structure": {"cell": {"a": 8.093, "b": 8.736, "c": 15.317}, "sites": [["La", "8f", 0.25, 0.25, 0.25], ["La", "8g", 0.2491, 0, 0], ["Pd", "8i", 0, 0, 0.1774], ["Pd", "16m", 0, 0.2347, 0.4125], ["Si", "8i", 0, 0, 0.3336]], "relaxed_in": "r²SCAN", "before_relaxation": {"source": "a calculated one from the Alexandria database", "space_group": "Fmmm", "cell": {"a": 7.959, "b": 8.822, "c": 15.488}, "sites": [["La", "8f", 0.25, 0.25, 0.25], ["La", "8g", 0.2485, 0, 0], ["Pd", "8i", 0, 0, 0.178], ["Pd", "16m", 0, 0.2338, 0.4123], ["Si", "8i", 0, 0, 0.3336]]}}, "values": {"formation_energy_eV_per_atom": -0.877, "energy_above_hull_meV_per_atom": 58, "cohesive_energy_eV_per_atom": 5.02, "band_gap_eV": 0.0, "states_at_fermi_level_per_eV_per_atom": 0.66, "unenhanced_sommerfeld_coefficient_mJ_per_K2_per_mol_of_atoms": 1.56, "density_g_per_cm3": 7.67, "volume_Å3_per_atom": 22.56, "magnetic_order": "none", "dimensions_of_bonding": 3, "is_polar": false, "nearest_neighbours_Å": {"Pd–Si": 2.38, "La–Pd": 3.18}, "neighbours": {"La1": "8 Pd (4 at 3.18 and 4 at 3.21 Å) and 4 Si at 3.24 Å", "La2": "10 Pd (4 at 3.18, 4 at 3.35 and 2 at 3.38 Å), 2 Si at 3.26 Å and 2 La at 4.03 and 4.06 Å", "Pd1": "1 Si at 2.39 Å, 2 Pd at 2.70 Å and 6 La (4 at 3.18 and 2 at 3.38 Å)", "Pd2": "1 Si at 2.38 Å, 2 Pd at 2.68 and 2.70 Å and 6 La (2 at 3.18, 2 at 3.21 and 2 at 3.35 Å)", "Si": "3 Pd (2 at 2.38 and 1 at 2.39 Å) and 6 La (4 at 3.24 and 2 at 3.26 Å)"}, "lowest_mixture_of_other_formulas": [{"formula": "La3Pd5Si", "space_group": "Imma", "share_of_atoms": 0.75, "formation_energy_eV_per_atom": -0.915, "structure_is_from": "the Materials Project"}, {"formula": "LaPdSi", "space_group": "P2_1/c", "share_of_atoms": 0.25, "formation_energy_eV_per_atom": -0.994, "structure_is_from": "the Materials Project"}], "energy_above_that_mixture_meV_per_atom": 58}, "notes_on_the_results": {"notes": ["Another structure of this formula, one from Alexandria in space group Pmm2, lies 16 meV per atom below the crystal. That structure has a formation energy of −0.893 eV per atom and 22.3 Å³ per atom, and is listed with 6 atoms in its primitive cell. On its own mesh of k-points, that structure's gap is zero in r²SCAN.", "No lower state came from starting with parallel spins."]}, "run_times": {"relaxation_and_ground_state": ["The learned potential PET-MAD, first guess at the structure, which DFT may not use (12 atoms): 15 s on 4 vCPUs (AMD EPYC).", "r²SCAN single point, 4 runs (12 atoms): from 16 s (128 k-points, light settings) to 37 s (128 k-points, spin-polarised, light settings) on 4 vCPUs (Intel Xeon), summing to 1.8 min.", "r²SCAN single point (12 atoms, 360 k-points): 24 s on 16 vCPUs (Intel Xeon).", "r²SCAN relaxation (12 atoms, 147 k-points, 6 steps): 14 s on 16 vCPUs (Intel Xeon).", "r²SCAN single point with band energies (12 atoms, 189 k-points, bands at 160 k-points): 21 s on 16 vCPUs (Intel Xeon).", "Together these used 24 vCPU-minutes."]}}